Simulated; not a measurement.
{"formula": "Ca2In3Sn4", "space_group": "C2/m", "property": "optical response and colour of a metal", "method": {"name": "r²SCAN", "program": "dft", "known_error": "In our tests on 21 metals, its reflectance near 633 nm missed the measured one by 4 percentage points in the median, but by 19 to 28 in copper, TiN and AuAl₂, and in an earlier test by 38 in VN."}, "notes": ["The spectrum is that of independent particles, without local fields or spin–orbit coupling. The free electrons' damping isn't calculated, but taken as 0.1 eV. The transitions between bands are smeared by 0.1 eV, and their lifetimes, which would smooth peaks and dips, are left out.", "A reflectance is a flat surface's at normal incidence, and the colour is that of its mirror reflection in daylight. They and ε are means over polarisations. The film is free-standing and has that mean ε, and the sunlight is AM1.5G. The sphere is far smaller than the wavelength, and a value for a range is a mean over photon energy.", "The lowest plasmon is taken as the first energy at which ε₁ rises through zero with an ε₂ under 2, or under 5 if that zero is sharp. The strongest peak of energy loss can lie far higher. Over 8 eV ε₁ often grazes zero, so the plasmon can be many eV wide, and another zero could have counted. Its energy hasn't been tested against measurement.", "The remaining notes are on the crystal's structure and ground state.", "r²SCAN puts grey tin, the reference for Sn, about 0.1 eV per atom too far below white tin, the metal (against the real difference in Mehl et al., arXiv:2010.07168). So a metal's formation energy can be about 0.1 eV too high for each Sn atom, as our fit to measured intermetallics also finds, with a wide scatter. That changes its energy above the hull only where elemental Sn is a competing phase."], "structure": {"cell": {"a": 11.138, "b": 4.348, "c": 10.446, "beta": 106.03}, "sites": [["Ca", "4i", 0.3471, 0, 0.7756], ["In", "2a", 0, 0, 0], ["In", "4i", 0.3465, 0, 0.4536], ["Sn", "4i", 0.0326, 0, 0.6867], ["Sn", "4i", 0.3249, 0, 0.109]], "relaxed_in": "r²SCAN", "starting_structure": "a calculated one from the Alexandria database"}, "values": {"unscreened_plasma_energy_of_free_electrons_eV": 5.64, "least_unscreened_plasma_energy_over_polarisations_eV": 4.99, "polarisation_of_plasmon_and_onset": "in the direction in which the crystal conducts best", "lowest_plasmon_eV": 12.19, "interband_onset_eV": null, "reflectance_percent": {"450 nm": 76, "550 nm": 76, "633 nm": 76, "650 nm": 76}, "permittivity_at_633_nm": {"ε1": -24, "ε2": 28}, "interband_ε2": {"0.5 eV": 98, "0.75 eV": 63, "1 eV": 48, "1.25 eV": 45, "1.5 eV": 45, "2 eV": 26, "3 eV": 10, "5 eV": 3.9}, "plasmonic_quality_−ε1/ε2_at_633_nm": 0.83, "colour_CIELAB": {"L*": 90, "a*": 1, "b*": 0, "C*": 1}, "sunlight_absorbed_by_an_opaque_piece_percent": 25, "daylight_through_a_10_nm_film_percent": 15, "width_of_hyperbolic_range_eV": 0.0, "absorption_of_a_small_sphere_in_water_um2_per_um3": {"400 to 700 nm": 9.1, "700 to 1350 nm": 2.9}, "mean_interband_ε2_from_800_to_2500_nm": 55}, "ground_state": {"method": "r²SCAN", "program": "dft", "energy_above_hull_meV_per_atom": 85, "magnetic_order": "none"}, "notes_on_the_results": {"notes": ["The free electrons' plasma energy is 5.64 eV (6.0 along b, 5.9 at 35° from c and 5.0 at 19° from a). The plasmon is given for light polarised in the direction in which the crystal conducts best. With the transitions between bands, the lowest plasmon lies at 12.19 eV, where that polarisation's ε₁ rises through zero and ε₂, with the free electrons' part, is 0.20.", "For light polarised in the direction in which the crystal conducts best, the ε₂ of the transitions between bands is already over 1 at 0.3 eV, the lowest energy that is looked at, so no onset is given. A clear window, in which it stays under 1 just above the plasmon, is looked for only where the plasmon lies under 5 eV.", "At 633 nm, by axis, ε is −33 + 24i nearly perpendicular to the ab plane, −26 + 28i along b and −12 + 32i at 10° from a. Depending on the polarisation, the reflectance runs from 69 to 82%, a contrast of 14 points by the unrounded values.", "The absorption of a small sphere of it in water has no strong, clear peak between 0.5 and 5 eV, but rises to 122 μm² per μm³ by 5 eV. The sphere's plasmon needs ε₁ near −3.5 and a small ε₂.", "From 1.30 eV to 1.61 eV, ε₁ is negative for one polarisation and positive for another. But to count as hyperbolic it has to be larger in size than ε₂ in both, and no such range is 0.05 eV wide. Within that stretch it comes nearest at 1.48 eV, where ε is −30 + 50i at 37° from c and 2.7 + 38i at 21° from a."]}, "run_times": {"this_property": ["r²SCAN single point with independent-particle optics (9 atoms, 240 k-points, 136 bands, k·p interpolation between the k-points): 2.3 min on 4 vCPUs (AMD EPYC)."]}}